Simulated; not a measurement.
{"formula": "Ca2GeO4", "space_group": "I4/mmm", "property": "band gap under pressure", "method": {"name": "r²SCAN, from cells of slightly less and more volume with the shape and atoms relaxed, at 0 K", "program": "dft", "known_error": "In our tests of r²SCAN on nine mostly stiff crystals without moments, the gap's dE/d ln V was on average 1.0 eV from the measured one and its dE/dP 7 meV per GPa, though a soft crystal's error per GPa can be many times that."}, "notes": ["The remaining notes are on the crystal's structure and ground state.", "A real form can lie above another if it is made at high pressure or temperature. DFT can also misrank two forms, as r²SCAN puts rutile above anatase, and hcp Co above bcc.", "The gap in r²SCAN is typically 20 to 30% too narrow, by our tests."], "structure": {"cell": {"a": 3.73, "c": 11.706}, "sites": [["Ca", "4e", 0, 0, 0.3543], ["Ge", "2a", 0, 0, 0], ["O", "4c", 0, 0.5, 0], ["O", "4e", 0, 0, 0.1614]], "relaxed_in": "r²SCAN", "starting_structure": "a calculated one from the Materials Project"}, "values": {"gap_slope_with_pressure_meV_per_GPa": 68.3, "gap_slope_with_log_volume_eV": -10.5, "least_direct_gap_slope_with_log_volume_eV": -10.5, "hydrostatic_bulk_modulus_GPa": 155}, "ground_state": {"method": "r²SCAN", "program": "dft", "energy_above_hull_meV_per_atom": 99, "band_gap_eV": 4.03, "magnetic_order": "none"}, "notes_on_the_results": {"notes": ["With 2% less and more volume (steps of 0.02 in ln V), and the shape and atoms relaxed, the pressure changes by +3.24 and −2.94 GPa, which is a bulk modulus of 155 GPa. Each 1% of volume changes a by 0.38% and c by 0.25%.", "The r²SCAN gap changes by +216 meV when squeezed and by −206 meV when stretched, so dE/d ln V is −10.55 eV and dE/dP is 68.3 meV per GPa.", "The least direct gap changes by +214 meV when squeezed and by −205 meV when stretched, so its dE/d ln V is −10.48 eV and its dE/dP is 67.8 meV per GPa.", "The remaining notes are on the crystal's structure and ground state.", "The crystal lies 99 meV per atom above another structure of this formula, a measured one (COD 2104154) in space group Pnma."]}, "run_times": {"this_property": ["r²SCAN relaxation in a fixed cell, 5 runs (7 atoms, 512 k-points): from 15 s (1 step) to 30 s (5 steps) on 4 vCPUs (AMD EPYC), summing to 1.9 min.", "r²SCAN single point with band energies, 3 runs (7 atoms, bands at 49 k-points): from 5 s (147 k-points) to 5 s (100 k-points) on 4 vCPUs (Intel Xeon), summing to 15 s.", "Together these used 8.5 vCPU-minutes."]}}